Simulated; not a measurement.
{"formula": "C15H14BrN3O4", "space_group": "P2_1", "property": "band gap", "method": {"name": "HSE06, without phonons or spin–orbit coupling, but for the values that name the coupling", "program": "dft", "known_error": ""}, "notes": ["The change that spin–orbit coupling makes to the gap is from HSE06 made self-consistent with it.", "Coordinates of k are in the reciprocal axes of the conventional cell."], "values": {"band_gap_eV": 3.35, "gap_type": "indirect, but nearly direct", "valence_top_at": "zone-boundary point k = (0, 0, 0.5)", "conduction_bottom_at": "Γ", "least_direct_gap_eV": 3.36, "least_direct_gap_at": "zone-boundary point k = (0, 0, 0.5)", "band_gap_with_spin_orbit_eV": 3.23, "valence_top_with_spin_orbit_at": "near k = (0.25, 0, −0.42)", "least_direct_gap_with_spin_orbit_eV": 3.24}, "structure": {"cell": {"a": 7.204, "b": 12.93, "c": 7.953, "beta": 104.05}, "sites": [["C", "2a", 0.0987, -0.0016, 0.353], ["C", "2a", 0.104, 0.1237, 0.5947], ["C", "2a", 0.1167, 0.489, 0.729], ["C", "2a", 0.162, 0.1429, 0.7693], ["C", "2a", 0.1536, 0.4068, 0.024], ["C", "2a", 0.1622, 0.495, 0.9257], ["C", "2a", 0.1956, 0.8923, 0.3676], ["C", "2a", 0.2035, 0.409, 0.2042], ["C", "2a", 0.228, 0.5854, 0.0181], ["C", "2a", 0.2347, 0.9549, 0.6402], ["C", "2a", 0.2553, 0.0655, 0.8813], ["C", "2a", 0.2707, 0.5, 0.2908], ["C", "2a", 0.2859, 0.5888, 0.1976], ["C", "2a", 0.2919, 0.9699, 0.8179], ["C", "2a", 0.374, 0.3785, 0.7081], ["H", "2a", 0.0312, 0.1789, 0.499], ["H", "2a", 0.1044, 0.3355, 0.9575], ["H", "2a", 0.1347, 0.2184, 0.8158], ["H", "2a", 0.1687, 0.0536, 0.2842], ["H", "2a", 0.1898, 0.5527, 0.6803], ["H", "2a", 0.1932, 0.3388, 0.2756], ["H", "2a", 0.3133, 0.5034, 0.4308], ["H", "2a", 0.3035, 0.0819, 1.0191], ["H", "2a", 0.3372, 0.6606, 0.2624], ["H", "2a", 0.343, 0.8072, 0.5897], ["H", "2a", 0.3636, 0.908, 0.8998], ["H", "2a", 0.4013, 0.3163, 0.6247], ["H", "2a", 0.4271, 0.3557, 0.8432], ["H", "2a", 0.447, 0.4494, 0.6845], ["O", "2a", 0.1051, 0.7032, 0.8015], ["O", "2a", 0.1717, 0.3941, 0.667], ["O", "2a", 0.208, 0.8356, 0.2503], ["O", "2a", 0.3733, 0.7393, 0.9844], ["N", "2a", 0.1389, 0.03, 0.5352], ["N", "2a", 0.2369, 0.6828, 0.9284], ["N", "2a", 0.2649, 0.8731, 0.5422], ["Br", "2a", 0.4722, 0.1663, 0.3572]], "relaxed_in": "r²SCAN+rVV10", "starting_structure": "a measured one from the Crystallography Open Database"}, "ground_state": {"method": "r²SCAN+rVV10", "program": "dft", "energy_above_hull_meV_per_atom": 327, "band_gap_eV": 2.42, "magnetic_order": "none"}, "run_times": {"this_property": ["HSE06 single point with band energies, 2 runs (74 atoms): 58 s (8 k-points, bands at 6 k-points) and 76 s (12 k-points, bands at 8 k-points) on 32 vCPUs (Intel Xeon).", "r²SCAN+SOC single point with band energies (74 atoms, 12 k-points, with a search for the band edges over many further k-points): 59 s on 16 vCPUs (Intel Xeon).", "HSE06+SOC single point with band energies (74 atoms, 8 k-points, bands at 2 k-points): 9.4 min on 32 vCPUs (Intel Xeon).", "r²SCAN single point, 2 runs (74 atoms): 39 s (12 k-points) and 51 s (60 k-points) on 16 vCPUs (Intel Xeon).", "r²SCAN single point with band energies, 2 runs (74 atoms, 12 k-points): 43 s (bands at 54 k-points) and 76 s (bands at 70 k-points) on 16 vCPUs (Intel Xeon).", "Together these used 7.4 vCPU-hours."]}}